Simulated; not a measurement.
{"formula": "La3Te4", "space_group": "I-43d", "property": "the elastic constants, and the bulk, shear and Young's moduli, in a hybrid", "method": {"name": "small strains in a hybrid, starting from the crystal as relaxed in B3LYP", "program": "dft", "run_in": "B3LYP", "as_run": ["There are no reliable elastic constants in B3LYP. The stiffness against some strain depends too strongly on the k-mesh. With 27 k-points on the coarse mesh in place of 8, some strain costs next to nothing, or lowers the energy."], "in_general": "The crystal is strained slightly along each independent direction, in the hybrid that relaxed it and its own magnetic order. Each cell's atoms are relaxed on a coarse k-mesh, and r²SCAN's change of stress on a fine one corrects for that, except in a magnetic or correlated insulator, or where a strain nearly closes r²SCAN's gap. The moduli are Hill's means at 0 K. The DFT code relaxes the crystal and each strained cell's atoms, and gives the stresses. Our own scripts combine them and fit the constants.", "caveats": ["Those differ slightly, which adds to the error of any difference between the runs, and can by itself fail a check."]}, "caution": "Some of these results are doubtful; see the notes after them.", "values": {"bulk_modulus_in_GPa": null, "shear_modulus_in_GPa": null, "Young's_modulus_in_GPa": null}, "structure": {"cell": {"a": 9.852}, "sites": [["La", "12a", 0.375, 0, 0.25], ["Te", "16c", 0.0735, 0.0735, 0.0735]], "relaxed_in": "B3LYP", "starting_structure": "a measured one from the Crystallography Open Database"}, "notes_on_the_results": {"notes": ["There are no reliable elastic constants in B3LYP. The stiffness against some strain depends too strongly on the k-mesh. With 27 k-points on the coarse mesh in place of 8, some strain costs next to nothing, or lowers the energy.", "A linear fit to the stresses all the same gives, in GPa, C₁₁ = 46.0, C₁₂ = 44.0, C₄₄ = 11.0 (atoms relaxed under strains of about 2%). Hill's mean of those gives a bulk modulus of 44.6 GPa and a shear modulus of 4.6 GPa. These numbers may be far off, and don't count as results."]}, "run_times": {"this_calculation": ["r²SCAN relaxation in a fixed cell for the elastic constants, 3 runs (14 atoms, 7×7×7 k-mesh): from 37 s (2 steps) to 4.9 min (8 steps) on 16 vCPUs (AMD EPYC), summing to 9.7 min.", "B3LYP relaxation in a fixed cell for the elastic constants, 2 runs (14 atoms, 2×2×2 k-mesh, 7 steps): 4.0 to 5.0 min each on 16 vCPUs (AMD EPYC).", "r²SCAN single point for the elastic constants, 4 runs (14 atoms): from 7 s (2×2×2 k-mesh) to 16 s (3×3×3 k-mesh) on 4 vCPUs, summing to 47 s.", "r²SCAN single point for the elastic constants, 2 runs (14 atoms, 7×7×7 k-mesh): 54 to 55 s each on 16 vCPUs (Intel Xeon).", "B3LYP single point for the elastic constants, 2 runs (14 atoms, 3×3×3 k-mesh): 3.3 to 13 min each on 16 vCPUs.", "Together these used 9.7 vCPU-hours."]}}